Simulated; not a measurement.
{"property": "core-level binding energies and their shifts (XPS)", "surface": "bare C54-TiSi₂(001)", "species": "SiMe3(OMe) (methoxytrimethylsilane), after a reaction on the surface. It is split into C3H9Si (bonded to the surface's Si and Ti) and CH3O (bonded to the surface's Ti). Within the adsorbate 1 Si–O bond opened.", "structure_from": "r²SCAN+rVV10 in our DFT code relaxed it, after a search with a learned potential. That search was for the whole adsorbate and met this product on the way, so other products may lie lower, and the barrier to it wasn't calculated. In that functional it lies at -1.51 eV from the clean slab and the free adsorbate.", "series": ["Core levels of the products of the adsorption of trimethylsilyl compounds, Me3SiX, on bare C54-TiSi₂(001), changing the group X", "Core levels of the products of the adsorption of SiMe3(OMe) on bare silicides and aluminides, changing the compound"], "slab": "The slab was cut from the bulk crystal, with 4 atomic layers. The lowest 2 are held at the bulk's places. Here its cell has 32 Ti, 65 Si, 4 C, 12 H and O in all, on 1.57 nm², which makes 0.64 of the added species per nm². This four-layer slab takes a slight (2×1) distortion, which is calculated and not a measured one. The clean face is metastable, as a rearranged form of a slab of 96 atoms lies about 1.1 eV lower in r²SCAN+rVV10.", "definition": "A binding energy is the energy that takes one electron out of that atom's core shell, with the other electrons relaxed and the nuclei held, as in the main line of an X-ray photoelectron spectrum (XPS). It counts from the Fermi level. For a shift from a gas, the clean face's work function is added. A shift is this line less the other, so that a positive one is a higher binding energy. Its initial-state part is the change in the depth of the shell's Kohn–Sham level without a hole, and its final-state part is the rest, which is negative where the hole is better screened. Satellites, multiplets and vibrations are left out.", "method": "Plane-wave PAW DFT in VASP 6.6.1, in r²SCAN, RPBE and PBEsol, all on that one structure, with a cutoff of 450 eV, real-space projectors, Gaussian smearing of 0.15 eV, a Γ-centred 3×3 mesh, and the Coulomb kernel cut off across the vacuum. The PAW files are Ti_sv, Si_GW, C, H and O. Each energy is the difference of two self-consistent total energies, with and without the hole (ΔSCF). The hole is spherical and has no spin, and the rest of the core is frozen. The runs have no spin. The electron goes to the Fermi level. Our own classical correction, for a charge and its mirror image with the calculated dipole, takes out the repulsion of the hole's periodic images. Charges are Bader's, from critic2, and count the hole's own. They're only a rough guide to a shift, since a hole makes its atom's basin swell, and the border between two atoms of one element moves easily. So a species' gain of Bader electrons overstates what the hole draws from the slab, most of all where its atom is bonded to the surface. A bond here is a distance within about 0.4 Å of the sum of two covalent radii. For H that is 0.3 Å, so a line's fragment may be named without an H that bridges to the surface.", "scale": "The calculation gives only differences, so each functional is made to match one measured line of each element, which no shift depends on: Si 2p3/2 at 107.1 eV in SiH4 gas (our estimate from the 107.3 eV that Ozaki et al., 2016 give for Si 2p, which we take for the doublet's centre); O 1s at 539.9 eV in H2O gas (as given by Ozaki et al., 2016); C 1s at 290.84 eV in CH4 gas (as given by Wang and Chong, 2025); Ti 2p3/2 at 453.8 eV from the Fermi level in titanium (as given by the X-Ray Data Booklet).", "known_errors": "Our lab check was on faces of metals, clean and with atoms or small molecules. r²SCAN missed 19 measured shifts of the substrate's own top atoms by 0.07 eV on average, or 20% of their mean size (RPBE by 0.06 eV and PBEsol by 0.06 eV), and by 0.1 at most, and had the right sign in 15 of the 15 of 0.2 eV or more. It missed 34 binding energies by 0.20 eV on average, or 0.05% (RPBE by 0.26 eV and PBEsol by 0.27 eV), and by 0.7 at most. In a change of those from one species or surface to another it missed by 0.29 eV, or 23% of the changes' mean size. That met our own marks. It had no case like this one, with such a species on this sort of substrate, so these values' errors may be larger. The scale of Ti is set in a metallic crystal, and carries over to other materials less well. On such scales r²SCAN's binding energies of gases were off from measurements by -0.1 to +0.1 eV for Sn, -1.2 to -0.3 eV for Ti, -1.1 to -0.3 eV for Cr, +0.3 to +0.4 eV for Fe and +0.2 to +0.9 eV for Co (at most 0.3%), and no other element was tested. A distance between such a line and another element's has that error too, and shifts between like compounds should be surer. On the molecules by which we chose the PAW files, r²SCAN's shifts differed on average from those of all-electron PySCF, whose whole core relaxes, by 0.18 eV for Si (7%; 6 molecules; 0.11 eV in the final-state part alone), 0.03 eV for O (2%; 8 molecules; 0.05 eV in the final-state part alone), 0.05 eV for C (1%; 10 molecules; 0.03 eV in the final-state part alone) and 0.09 eV for Ti (3%; 3 molecules; 0.10 eV in the final-state part alone). In tests on Al, Cu or Ru, a line moved by 0.02 eV on average and 0.07 at most with the holes twice as far apart, at the same coverage (6 holes, in PBEsol); by 0.01 eV on average and 0.02 at most with a finer k-mesh (6 holes, in PBEsol); by 0.04 eV on average and 0.14 at most with a cutoff of 600 eV and exact projectors (6 holes, in r²SCAN). At the top of a tall species the holes' distance moved one by 0.11 eV. No thicker slab of a metal was tested. No shift of a surface species from a free molecule was checked against measurements, and such a one also has the error of the face's vacuum level. The lines are for this coverage, and include the field of the species in the other cells. In three PBEsol tests outside metals, a quarter of the coverage moved a line by 0.14 to 0.37 eV, or 14 to 27% of the species' change to the vacuum level. A line also depends on its structure: bonds 0.02 Å shorter moved one molecule's Hf 4f by 0.22 eV.", "substrate": {"about": "Its own lines are of a hole in a supercell of 108 atoms of the bulk crystal, at the slab's calculated lattice. The scales' crystals have lattices of their own, so even a pure metal's line can differ a little from the one that sets its scale.", "binding_energy_eV": {"Ti 2p3/2": {"r²SCAN": 453.35, "RPBE": 453.39, "PBEsol": 453.36}, "Si 2p3/2": {"r²SCAN": 98.97, "RPBE": 99.08, "PBEsol": 99.16}}, "clean_face's_work_function_eV": {"r²SCAN": 3.76, "RPBE": 3.66, "PBEsol": 3.84}, "work_function_with_the_species_in_r²SCAN_eV": 3.47}, "lines": [{"line": "Si 2p3/2", "atom": "Si1", "which_is": "Si in C3H9Si, bonded to 3 C, and to Si and Ti of the surface", "atoms_like_it_with_itself": 1, "bond_lengths_ang": {"C": [1.89, 1.89, 1.93], "surface Si": [2.44], "surface Ti": [2.9]}, "height_over_the_clean_face's_outermost_heavy_atom_ang": 2.3, "binding_energy_eV": {"r²SCAN": 100.09, "RPBE": 100.1, "PBEsol": 100.15}, "shifts": [{"from": "the substrate's own line", "eV": {"r²SCAN": 1.12, "RPBE": 1.02, "PBEsol": 0.99}, "initial-state_part_in_r²SCAN_eV": 0.32, "final-state_part_in_r²SCAN_eV": 0.8}, {"from": "free SiMe3(OMe)'s Si bonded to O and 3 C", "eV": {"r²SCAN": -2.46, "RPBE": -2.47, "PBEsol": -2.31}, "initial-state_part_in_r²SCAN_eV": 0.42, "final-state_part_in_r²SCAN_eV": -2.88}], "in_r²SCAN": {"bader_charge_without_and_with_the_hole_e": [1.92, 0.98], "species'_gain_of_bader_electrons_with_the_hole": 0.93, "correction_for_the_hole's_images_already_included_eV": -0.01}}, {"line": "O 1s", "atom": "O2", "which_is": "O in CH3O, bonded to C, and to Ti of the surface", "atoms_like_it_with_itself": 1, "bond_lengths_ang": {"C": [1.39], "surface Ti": [1.81]}, "height_over_the_clean_face's_outermost_heavy_atom_ang": 1.9, "binding_energy_eV": {"r²SCAN": 531.07, "RPBE": 531.05, "PBEsol": 531.25}, "shifts": [{"from": "free SiMe3(OMe)'s O bonded to C and Si", "eV": {"r²SCAN": -2.75, "RPBE": -2.79, "PBEsol": -2.59}, "initial-state_part_in_r²SCAN_eV": 0.54, "final-state_part_in_r²SCAN_eV": -3.29}], "in_r²SCAN": {"bader_charge_without_and_with_the_hole_e": [-1.18, -0.73], "species'_gain_of_bader_electrons_with_the_hole": 0.49, "correction_for_the_hole's_images_already_included_eV": -0.01}}, {"line": "C 1s", "atom": "C3", "which_is": "C in C3H9Si, bonded to 3 H and Si, and to Ti of the surface", "atoms_like_it_with_itself": 1, "bond_lengths_ang": {"H": [1.09, 1.1, 1.11], "Si": [1.93], "surface Ti": [2.59]}, "height_over_the_clean_face's_outermost_heavy_atom_ang": 2.6, "binding_energy_eV": {"r²SCAN": 284.49, "RPBE": 284.47, "PBEsol": 284.5}, "shifts": [{"from": "free SiMe3(OMe)'s C bonded to 3 H and Si", "eV": {"r²SCAN": -1.56, "RPBE": -1.65, "PBEsol": -1.52}, "initial-state_part_in_r²SCAN_eV": 1.11, "final-state_part_in_r²SCAN_eV": -2.67}], "in_r²SCAN": {"bader_charge_without_and_with_the_hole_e": [-0.74, -1.41], "species'_gain_of_bader_electrons_with_the_hole": 0.6, "correction_for_the_hole's_images_already_included_eV": -0.02}}, {"line": "C 1s", "atom": "C4", "which_is": "C in CH3O, bonded to 3 H and O", "atoms_like_it_with_itself": 1, "bond_lengths_ang": {"H": [1.1, 1.1, 1.1], "O": [1.39]}, "height_over_the_clean_face's_outermost_heavy_atom_ang": 3.1, "binding_energy_eV": {"r²SCAN": 286.6, "RPBE": 286.54, "PBEsol": 286.53}, "shifts": [{"from": "free SiMe3(OMe)'s C bonded to 3 H and O", "eV": {"r²SCAN": -1.78, "RPBE": -1.82, "PBEsol": -1.7}, "initial-state_part_in_r²SCAN_eV": 0.32, "final-state_part_in_r²SCAN_eV": -2.1}], "in_r²SCAN": {"bader_charge_without_and_with_the_hole_e": [0.54, -0.54], "species'_gain_of_bader_electrons_with_the_hole": 0.46, "correction_for_the_hole's_images_already_included_eV": -0.05}}, {"line": "C 1s", "atom": "C5", "which_is": "C in C3H9Si, bonded to 3 H and Si", "atoms_like_it_with_itself": 2, "bond_lengths_ang": {"H": [1.09, 1.09, 1.1], "Si": [1.89]}, "height_over_the_clean_face's_outermost_heavy_atom_ang": 3.2, "binding_energy_eV": {"r²SCAN": 284.22, "RPBE": 284.23, "PBEsol": 284.24}, "shifts": [{"from": "free SiMe3(OMe)'s C bonded to 3 H and Si", "eV": {"r²SCAN": -1.83, "RPBE": -1.89, "PBEsol": -1.78}, "initial-state_part_in_r²SCAN_eV": 0.31, "final-state_part_in_r²SCAN_eV": -2.14}], "in_r²SCAN": {"bader_charge_without_and_with_the_hole_e": [-0.74, -1.4], "species'_gain_of_bader_electrons_with_the_hole": 0.57, "range_of_the_like_atoms'_initial-state_shifts_from_this_one_eV": [0.0, 0.16], "correction_for_the_hole's_images_already_included_eV": -0.05}}, {"line": "Ti 2p3/2", "atom": "Ti6", "which_is": "surface Ti bonded to H and 8 Si, and to C and Si of the species", "atoms_like_it_with_itself": 1, "bond_lengths_ang": {"H": [2.13], "Si": "2.55 to 2.90", "species C": [2.59], "species Si": [2.9]}, "height_over_the_clean_face's_outermost_heavy_atom_ang": 0.0, "binding_energy_eV": {"r²SCAN": 453.84, "RPBE": 453.84, "PBEsol": 453.82}, "shifts": [{"from": "the substrate's own line", "eV": {"r²SCAN": 0.48, "RPBE": 0.45, "PBEsol": 0.46}, "initial-state_part_in_r²SCAN_eV": 0.86, "final-state_part_in_r²SCAN_eV": -0.38}], "in_r²SCAN": {"bader_charge_without_and_with_the_hole_e": [1.27, 0.86], "correction_for_the_hole's_images_already_included_eV": 0.0}}, {"line": "Si 2p3/2", "atom": "Si7", "which_is": "surface Si bonded to 4 Ti, and to Si of the species", "atoms_like_it_with_itself": 1, "bond_lengths_ang": {"Ti": [2.6, 2.73, 2.78, 2.8], "species Si": [2.44]}, "height_over_the_clean_face's_outermost_heavy_atom_ang": 0.1, "binding_energy_eV": {"r²SCAN": 99.14, "RPBE": 99.24, "PBEsol": 99.35}, "shifts": [{"from": "the substrate's own line", "eV": {"r²SCAN": 0.17, "RPBE": 0.16, "PBEsol": 0.19}, "initial-state_part_in_r²SCAN_eV": 0.3, "final-state_part_in_r²SCAN_eV": -0.13}], "in_r²SCAN": {"bader_charge_without_and_with_the_hole_e": [-0.46, -1.11], "correction_for_the_hole's_images_already_included_eV": 0.0}}, {"line": "Ti 2p3/2", "atom": "Ti8", "which_is": "surface Ti bonded to 8 Si, and to O of the species", "atoms_like_it_with_itself": 1, "bond_lengths_ang": {"Si": "2.64 to 2.96", "species O": [1.81]}, "height_over_the_clean_face's_outermost_heavy_atom_ang": 0.1, "binding_energy_eV": {"r²SCAN": 454.38, "RPBE": 454.36, "PBEsol": 454.33}, "shifts": [{"from": "the substrate's own line", "eV": {"r²SCAN": 1.03, "RPBE": 0.97, "PBEsol": 0.97}, "initial-state_part_in_r²SCAN_eV": 1.18, "final-state_part_in_r²SCAN_eV": -0.15}], "in_r²SCAN": {"bader_charge_without_and_with_the_hole_e": [1.48, 1.07], "correction_for_the_hole's_images_already_included_eV": 0.0}}], "agreement_of_the_functionals": {"shifts_whose_sign_they_agree_on": 9, "shifts_whose_sign_they_disagree_on": 0, "their_mean_span": "0.11 eV, or 7% of the shifts' mean size"}, "clean_face's_top_atoms'_binding_energies_in_r²SCAN_eV": ["Si bonded to 2 Si and 4 Ti, 0.1 Å deep: 99.04", "Ti bonded to 8 Si, 0.1 Å deep: 453.74", "Ti bonded to 10 Si, 2.2 Å deep: 453.35", "Ti bonded to 10 Si, 2.1 Å deep: 453.68", "Si bonded to 2 Si and 5 Ti, 2.2 Å deep: 99.11"], "structure": {"about": "In Å, with z along the outward normal. The atoms with lines are numbered, and the rest of the species and the slab's nearest atoms follow.", "cell_ang": [[12.547, 0.0, 0.0], [-1.763, 12.492, 0.0], [0.0, 0.0, 21.0]], "atoms": ["Si1 0.00 0.00 0.00", "O2 -3.22 -1.40 -0.40", "C3 1.88 0.30 0.27", "C4 -3.87 -1.07 0.78", "C5 -0.30 -1.64 0.88", "Ti6 1.76 0.03 -2.30", "Si7 -0.92 0.55 -2.20", "Ti8 -2.86 -1.46 -2.17", "H 2.08 -0.25 1.20", "H 2.10 1.36 0.44", "H 2.69 -0.10 -0.38", "C -0.79 1.37 1.02", "H -1.88 1.28 1.01", "H -0.45 1.33 2.06", "H -0.53 2.36 0.63", "H -0.28 -1.45 1.96", "H 0.50 -2.35 0.65", "H -1.25 -2.10 0.63", "H -4.65 -1.80 1.01", "H -4.34 -0.08 0.69", "H -3.17 -1.04 1.61", "Si 2.17 -1.28 -4.45", "Ti -0.53 -0.70 -4.44", "Si 1.25 1.37 -4.48", "Si -3.27 -0.14 -4.42", "Si -1.99 -3.95 -2.38", "Si 0.84 2.53 -2.38", "Si -1.39 1.86 -4.48", "Si -2.33 -2.75 -4.47", "Si 0.03 -2.08 -2.42", "Si 4.44 -0.67 -2.41", "Ti -1.81 3.18 -2.38", "Si -5.58 -0.74 -2.42", "Si -3.68 1.25 -2.29", "Si 2.63 -2.69 -2.28", "Si 3.41 2.41 -2.39", "Si -4.55 -3.82 -2.41", "Ti 3.95 0.87 -4.41", "Ti -5.03 -2.26 -4.41"]}, "run_times": ["the ground state of a slab in VASP, in PBEsol and then RPBE and then r²SCAN (114 atoms): 2,180 s on 16 vCPUs (Intel Xeon).", "a core hole of a slab in VASP, in PBEsol and then RPBE and then r²SCAN, 8 runs (114 atoms): 2,158 to 3,968 s each on 16 vCPUs (AMD EPYC, Intel Xeon)."]}